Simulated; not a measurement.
{"formula": "Mg5CdS6", "space_group": "C2/m", "property": "point defect", "of": {"defect": "Mg vacancy", "site": ["Mg", "4g", 0, 0.3349, 0]}, "method": {"name": "HSE06 supercell at one k-point, with the atoms held where r²SCAN left them after a search in PBEsol, and corrected for its size", "program": "VASP 6.6.1, with our DFT code for the band gap and the permittivities, and pydefect 0.10.1 for the correction", "known_error": "This sort of defect wasn't checked systematically, but donors' levels deeper than 0.1 eV were 0.3 eV from measured ones on average, and anion vacancies' 0.5 eV."}, "notes": ["At a charge of 0 or above, the vacancy's holes can bond the anions around it in many ways. So further starting structures brought those anions together, or moved one towards the empty site. The most promising new structures, if any, were also relaxed in r²SCAN, and count where it finds them clearly lower. A still lower one isn't ruled out.", "The remaining notes are on the crystal's structure and ground state.", "The gap in r²SCAN is typically 20 to 30% too narrow, by our tests."], "caution": "Some of these results are doubtful; see the notes after them.", "structure": {"cell": {"a": 6.436, "b": 11.143, "c": 6.434, "beta": 109.52}, "sites": [["Mg", "2a", 0, 0, 0], ["Mg", "4g", 0, 0.3349, 0], ["Mg", "4h", 0, 0.1674, 0.5], ["Cd", "2d", 0, 0.5, 0.5], ["S", "4i", 0.244, 0, 0.7561], ["S", "8j", 0.2448, 0.1704, 0.2466]], "relaxed_in": "r²SCAN", "starting_structure": "a calculated one from the Alexandria database"}, "values": {"host_band_gap_eV": 3.06, "stable_charges": null, "transition_levels": [{"charges": "+4/+2", "above_valence_band_eV": null, "below_conduction_band_eV": null}, {"charges": "+2/-2", "above_valence_band_eV": 0.67, "below_conduction_band_eV": 2.39}]}, "ground_state": {"method": "r²SCAN", "program": "our DFT code", "energy_above_hull_meV_per_atom": 26, "magnetic_order": "none"}, "notes_on_the_results": {"notes": ["Charges from +4 to −2 were calculated, in a supercell of 48 atoms whose images lie 9.8 Å apart. There, at one mean-value k-point, away from Γ, VASP relaxed 39 defect structures with PBEsol, and then, with r²SCAN, the best at each charge that the defect held. A relaxation stops, often at its first step in the second functional, once it is predicted to gain under 4 meV more in the first or 8 meV in the second, and that gain is counted. One that runs out of steps may have up to 50 meV left. The size correction (after Kumagai and Oba) uses a static permittivity of 16.6 to 16.9 by axis. Of three sites it is on the one that is lowest at a charge of −2, by 0.01 and 0.03 eV in PBEsol. Its other charges were started only there, and on another site its levels may differ.", "VASP then ran HSE06 on five of the defect's structures and on the perfect cell, with the atoms held. Those are the states that were stable in r²SCAN or might become so, and the hybrid hasn't tested any other charge. The valence-band top is the perfect cell's highest level, moved by r²SCAN's step from its k-point to the true top, and the gap of 3.1 eV is HSE06's by our DFT code.", "As the Fermi level rises through the gap, the defect's charge seems to go from +4 to +2, then −2. (+4/+2) isn't settled: at a charge of +3, no state was found that holds its electron, but with a calculated band mass of 0.37 free-electron masses that would be bound too tightly for a hydrogen-like model. Whatever that state's energy, the charges +4 and +2 cross 0.09 eV above the valence-band top and 2.97 eV below the conduction-band bottom. The charge of +2 may not be stable at all, since the state at a charge of +3 may lie lower. (+2/−2) lies 0.67 eV above the valence-band top and 2.39 eV below the conduction-band bottom. It takes more than one electron at once (negative U), and there the charge +1 lies at most 2.01 eV higher (as −2 with free holes), 0 lies 0.25 eV higher and −1 lies 0.48 eV higher.", "Counting from the valence-band top, the study from r²SCAN's energies, in the same gap, has (+4/+2) unsettled at 0.11 eV; (+2/−2) at 0.65 eV.", "At a charge of −2, its 6 nearest S (at first 2.59 to 2.64 Å away) move about 0.1 Å outwards. At a charge of +2, one S atom nearby moves 2.1 Å, into the empty site, and then has 2 S at 2.11 Å. At a charge of +4, one S atom nearby moves 2.8 Å, into the empty site, and then has 3 S at 2.11 Å.", "At a charge of +4 it has in effect become S on Mg's site beside a vacancy of S. No barrier to that change was calculated, so a plain vacancy may persist, with other levels. Only the nearest neighbours are listed, so longer bonds may be left out.", "HSE06 often makes so wide a gap too narrow, by a few tenths of an eV or, in the widest, by over 2 eV, so levels may lie further from one edge or both than is given, and one just inside the true gap may be missed."]}, "run_times": {"this_property": ["Our DFT code, r²SCAN single point (12 atoms, 36 k-points): 10 s on 4 vCPUs (AMD EPYC).", "Our DFT code, HSE06 single point with band energies (12 atoms, 36 k-points, bands at 3 k-points): 44 s on 16 vCPUs (AMD EPYC).", "Our DFT code, r²SCAN single point with band energies (12 atoms, 100 k-points, bands at 4 k-points): 17 s on 4 vCPUs (AMD EPYC).", "Our DFT code, r²SCAN DFPT Γ-point phonons, permittivity and Born charges with their ground state (12 atoms, 80 k-points, further k-points of its own for the field's response): 46 s on 16 vCPUs (AMD EPYC).", "pydefect, finite-size charge corrections, 41 runs: 2 to 4 s each on 4 vCPUs, summing to 94 s.", "Its runs, timed or not, include those on the perfect crystal, and the semilocal search for the defect's structures."]}}